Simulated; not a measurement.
{"formula": "Ti2NbGe", "space_group": "P4/mmm", "property": "electric field gradients and quadrupole couplings", "method": {"name": "r²SCAN", "program": "dft", "known_error": "In our tests on 74 crystals, 83 quadrupole couplings of various elements lay typically 10% from the measured ones, and within 25% four times in five, though small ones can be far off."}, "notes": ["The gradients are for atoms at rest. Vzz is the tensor's principal value of largest size. A coupling is the size of eQVzz/h, for the isotope's tabulated quadrupole moment Q (Stone, IAEA, INDC(NDS)-0833, 2021)."], "caution": "Some of these results are doubtful; see the notes after them.", "values": {"sites": {"Ti": {"Vzz_1e21_V_per_m2": -0.7, "asymmetry": 0.0, "isotope": "49Ti", "quadrupole_coupling_size_MHz": 4.21, "highest_NQR_line_MHz": 0.902}, "Nb": {"Vzz_1e21_V_per_m2": 6.04, "asymmetry": 0.0, "Vzz_axis": "along c (towards a neighbouring Ge)", "isotope": "93Nb", "quadrupole_coupling_size_MHz": 46.8, "highest_NQR_line_MHz": 7.79}, "Ge": {"Vzz_1e21_V_per_m2": -3.77, "asymmetry": 0.0, "isotope": "73Ge", "quadrupole_coupling_size_MHz": 17.8, "highest_NQR_line_MHz": 2.97}}}, "structure": {"cell": {"a": 3.348, "c": 5.841}, "sites": [["Ti", "2g", 0, 0, 0.2582], ["Nb", "1c", 0.5, 0.5, 0], ["Ge", "1d", 0.5, 0.5, 0.5]], "relaxed_in": "r²SCAN", "starting_structure": "a calculated one from the Alexandria database"}, "ground_state": {"method": "r²SCAN", "program": "dft", "energy_above_hull_meV_per_atom": 93, "magnetic_order": "none"}, "notes_on_the_results": {"notes": ["By Löwdin's projections, Nb's d orbitals hold 4.53 electrons, and dxy + dx²−y² − (dxz + dyz)/2 − dz² is +0.10, with z along the axis of Vzz. These counts move charge from anions to cations, so they compare only between sites with like neighbours, and to about 0.03 electron. A positive imbalance makes Vzz more positive, but uneven p orbitals, which aren't counted, often outweigh it.", "At Ti and Ge, a coarser mesh of k-points may change the gradient by up to a quarter, or by 0.04 × 10²¹ V/m² where it is small."]}, "run_times": {"this_property": ["r²SCAN single point with electric field gradients (4 atoms, 14,976 k-points): 25 s on 16 vCPUs (Intel Xeon).", "r²SCAN single point with electric field gradients (4 atoms, 5,780 k-points): 26 s on 4 vCPUs (Intel Xeon).", "r²SCAN single point (4 atoms, 3,136 k-points): 24 s on 4 vCPUs (Intel Xeon).", "Together these used 10 vCPU-minutes."]}}